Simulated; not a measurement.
{"material": "amorphous SiO₂/largely crystalline HfO₂ with an oxide layer of 75% Gd and 25% Mg", "family": "dipole layers between amorphous silica and largely crystalline hafnia", "design": {"dopant": "Gd", "codopant": "Mg", "share": 25}, "added_cations_1e14_per_cm2": {"Gd": 5.44, "Mg": 1.81}, "method": "Learned potentials made this structure. NEP89 quenched the two films, and PET-MAD relaxed them, and then, with every mass set to 25 u, melted the middle of the stack at 5000 K, held it at 3200 K for 4.5 ps, cooled it to 1400 K in 9 ps and then to 100 K, and relaxed it. r²SCAN in VASP at 420 eV (PAW, Γ point, dipole correction) then relaxed it for up to 12 steps, towards 0.12 eV/Å. Atoms tagged 0 stayed where the potentials put them, and those tagged 2 moved as one body. A threshold shift is the vacuum step of a blank, which is the same stack with a layer of HfO₂, less this stack's. The learned potential is poor for open 4f shells, so it melted Y in place of Gd, and only the DFT relaxation tells the two apart. There Gd is trivalent, with its 4f electrons held in the core, so their levels are left out of the gap. Our DFT code has no PAW file of Eu, Gd or Yb with 4f in the core, so VASP calculated these cells. The undoped ones are our DFT code's.", "check_against_measurements": "This method missed its check: for six elements, differences between mean shifts were 0.32 V off, where 0.25 was allowed and predicting no change gives 0.44. That supports a large change's direction, and not its size. The other quantities are unchecked. Measured with Gd alone, in other stacks: about −0.35 V from a cap of unknown dose, though +0.11 V without the gate's silicon overlayer (Caraveo-Frescas et al., Applied Physics Letters, 2012).", "limits": "There is no silicon channel, gate metal or fixed charge, and the layer was put at the interface by hand. The potentials have no explicit long-range electrostatics. PET-MAD's energies favour large dipoles more than r²SCAN's do, so it probably exaggerates differences between layers. The slab's free faces can set its gap. The melt's height is fixed by an assumed volume for each oxide, which the added thickness mostly repeats.", "note": "This is one small glass. Its step scatters from glass to glass by 0.6 to 1.2 V, depending on the layer, so only the mean of many is a prediction. A state's shares are of its weight inside VASP's PAW spheres, and another division would give other shares.", "zero_of_the_shifts": "The blank only adds HfO₂ to HfO₂, which should shift nothing, yet its vacuum step lies 0.26 ± 0.05 V from that of the stack with no layer, for an unknown cause. So the zero of these shifts is unsure by about that much, and those from the blank were mostly more negative than the measured ones.", "threshold_shift_of_all_cells_V": {"mean": -0.456, "standard_error": 0.075, "cells": 126, "mean_from_the_stack_with_no_layer": -0.186}, "r2SCAN": {"vacuum_step_hafnia_less_silica_eV": 0.282, "slab_gap_eV": 3.272, "highest_filled_state_shares": {"O": 0.94, "Si": 0.0, "Hf": 0.06, "Gd": 0.0, "Mg": 0.0}, "lowest_empty_state_shares": {"O": 0.42, "Si": 0.1, "Hf": 0.02, "Gd": 0.3, "Mg": 0.16}, "threshold_shift_V": -1.853, "largest_force_left_eV_per_angstrom": 0.179, "dopants": {"Gd": {"effective_coordination_number": 5.58, "oxygen_bond_angstrom": 2.299, "share_of_its_oxygens_on_Si": 0.45, "share_of_its_oxygens_on_Hf": 0.68}, "Mg": {"effective_coordination_number": 3.02, "oxygen_bond_angstrom": 1.948, "share_of_its_oxygens_on_Si": 0.67, "share_of_its_oxygens_on_Hf": 0.17}}, "Si_O_Si_bridges": 41, "oxygens_on_one_Si": 14, "O_O_bonds": 0}, "structure_from_the_learned_potentials": {"cell_angstrom": [10.5, 10.5, 29.0], "elements": "O Si Si O O Si Si O O Si O O O O O O Si Si O O O O O Si O O O O O Si O O Si Si Si O O O O O Si O Si O O Si O Si O O O O O O Si Si Si O Si O Si O O O O O Si Si Si O O O O O O O Hf O O Hf Hf O Hf O Hf O O Hf O O O Hf O O Hf O Hf O O Hf O O O O Hf O O O Hf Hf O O O Hf O Hf O Hf O O O Hf O Hf O Hf O O O Hf O O Hf O O Hf O Hf O O O Hf O O Gd Mg Gd O Gd O Gd O O O O O O Gd Gd O O O Mg", "tags": "0111011010010010000011001111000001011000110100110100011000110100110110001221211212112121121222211112112222122112222121112112211212111221221121221111111111111111111", "positions_angstrom": [[3.617, 1.126, 7.414], [1.937, 0.449, 13.348], [9.93, 0.131, 11.814], [7.43, 0.84, 9.952], [2.63, 7.328, 5.587], [8.019, 6.914, 14.174], [3.656, 2.079, 11.336], [6.095, 4.151, 5.824], [10.485, 9.154, 11.44], [1.507, 3.139, 6.21], [9.418, 0.23, 6.041], [2.02, 8.225, 10.104], [2.141, 4.634, 5.971], [0.182, 6.115, 6.033], [6.332, 3.129, 10.174], [10.441, 2.784, 5.877], [6.279, 2.517, 6.014], [1.749, 6.162, 6.363], [7.219, 9.412, 6.892], [8.988, 1.961, 7.964], [2.324, 9.526, 12.566], [0.933, 5.354, 14.443], [2.459, 2.173, 5.313], [8.832, 9.543, 6.993], [4.62, 1.53, 15.649], [6.564, 0.19, 14.393], [6.23, 6.175, 10.456], [1.32, 7.091, 12.447], [9.32, 8.074, 6.597], [2.61, 7.685, 8.683], [4.846, 8.746, 6.354], [6.202, 2.205, 7.613], [6.778, 5.261, 6.814], [6.602, 6.938, 16.743], [9.443, 6.507, 6.969], [9.872, 1.058, 10.469], [8.487, 10.458, 12.533], [1.699, 2.822, 7.805], [9.465, 6.393, 8.6], [7.808, 2.2, 5.562], [1.457, 8.478, 11.598], [7.321, 8.374, 13.723], [3.26, 8.761, 6.13], [9.566, 7.067, 13.786], [5.09, 1.649, 5.298], [9.194, 1.832, 6.339], [2.827, 1.752, 9.964], [7.93, 9.91, 13.976], [9.324, 9.931, 8.492], [2.963, 1.567, 12.728], [3.969, 6.852, 8.996], [2.619, 8.9, 7.608], [6.53, 4.688, 8.314], [0.45, 0.849, 12.831], [6.55, 1.693, 11.016], [3.077, 2.262, 8.441], [6.088, 8.315, 7.26], [6.265, 6.781, 6.77], [0.661, 6.883, 13.96], [3.886, 3.657, 11.583], [3.602, 1.123, 5.783], [5.024, 1.146, 11.183], [8.343, 5.433, 6.47], [1.749, 6.509, 7.971], [1.259, 7.953, 15.01], [7.899, 6.643, 15.781], [5.746, 3.326, 8.691], [8.9, 0.852, 9.189], [5.196, 7.37, 10.001], [5.972, 8.356, 8.893], [3.092, 10.142, 5.28], [4.138, 3.494, 8.541], [9.011, 9.876, 15.13], [0.348, 7.863, 21.696], [0.397, 9.615, 23.651], [9.524, 10.016, 20.05], [1.763, 9.613, 22.176], [9.688, 2.573, 19.338], [1.894, 8.533, 17.395], [7.012, 2.606, 22.195], [8.444, 9.533, 18.564], [5.6, 0.861, 21.706], [5.727, 0.783, 19.592], [3.848, 9.258, 15.114], [9.604, 4.357, 23.287], [2.174, 3.228, 15.19], [8.456, 9.61, 23.716], [2.781, 4.199, 19.398], [7.757, 4.029, 18.341], [8.123, 4.356, 21.908], [7.037, 6.143, 20.101], [7.012, 6.107, 22.194], [3.198, 9.611, 23.711], [8.458, 6.11, 23.716], [1.763, 2.612, 22.174], [4.338, 0.641, 18.016], [5.426, 7.604, 19.517], [1.728, 0.644, 17.741], [9.664, 0.499, 17.725], [7.015, 9.608, 22.19], [1.67, 9.779, 20.044], [3.629, 6.531, 14.232], [5.642, 2.606, 23.667], [5.596, 4.356, 21.708], [1.762, 6.113, 22.176], [2.878, 7.863, 21.892], [9.833, 8.225, 17.853], [8.126, 7.858, 21.903], [9.602, 7.859, 23.286], [2.861, 1.821, 16.447], [4.333, 5.874, 19.686], [5.598, 7.852, 21.708], [8.456, 2.606, 23.72], [9.604, 0.86, 23.285], [5.642, 6.105, 23.667], [0.864, 6.965, 18.281], [0.346, 4.362, 21.695], [3.043, 9.698, 18.641], [7.079, 0.716, 17.88], [1.768, 2.61, 20.113], [0.399, 2.612, 23.652], [0.802, 4.36, 16.314], [5.092, 3.849, 13.947], [4.345, 4.36, 23.289], [5.641, 9.609, 23.657], [3.266, 7.536, 16.032], [1.498, 5.923, 19.905], [2.88, 0.861, 21.89], [6.724, 2.514, 20.099], [4.345, 7.859, 23.289], [4.252, 8.175, 17.843], [2.099, 3.448, 17.643], [0.394, 0.862, 19.54], [2.876, 4.365, 21.892], [0.398, 6.11, 23.653], [8.574, 2.32, 17.709], [0.351, 0.866, 21.694], [4.346, 0.859, 23.287], [2.101, 6.018, 16.956], [4.448, 3.233, 19.047], [8.129, 0.859, 21.9], [5.994, 4.478, 19.342], [3.199, 2.612, 23.703], [3.199, 6.113, 23.708], [0.383, 9.757, 16.227], [7.855, 6.037, 9.472], [4.906, 8.161, 13.494], [4.476, 9.468, 20.003], [3.071, 4.457, 13.67], [1.866, 0.545, 14.967], [6.087, 4.47, 12.195], [6.908, 9.645, 20.01], [9.773, 3.061, 16.343], [7.232, 5.876, 13.27], [5.934, 5.806, 17.651], [4.717, 8.066, 11.348], [6.954, 2.345, 12.428], [9.393, 4.652, 19.791], [5.516, 10.087, 16.337], [6.912, 8.164, 17.841], [10.25, 5.359, 17.871], [5.54, 7.596, 15.693], [5.723, 2.005, 14.121]]}, "structure_after_r2SCAN": {"cell_angstrom": [10.5, 10.5, 29.0], "elements": "O Si Si O O Si Si O O Si O O O O O O Si Si O O O O O Si O O O O O Si O O Si Si Si O O O O O Si O Si O O Si O Si O O O O O O Si Si Si O Si O Si O O O O O Si Si Si O O O O O O O Hf O O Hf Hf O Hf O Hf O O Hf O O O Hf O O Hf O Hf O O Hf O O O O Hf O O O Hf Hf O O O Hf O Hf O Hf O O O Hf O Hf O Hf O O O Hf O O Hf O O Hf O Hf O O O Hf O O Gd Mg Gd O Gd O Gd O O O O O O Gd Gd O O O Mg", "tags": "0111011010010010000011001111000001011000110100110100011000110100110110001221211212112121121222211112112222122112222121112112211212111221221121221111111111111111111", "positions_angstrom": [[3.617, 1.126, 7.414], [2.047, 0.469, 13.308], [10.031, 0.125, 11.786], [7.465, 0.767, 9.91], [2.63, 7.328, 5.587], [8.298, 6.761, 13.969], [3.718, 2.055, 11.273], [6.095, 4.151, 5.824], [10.615, 9.157, 11.442], [1.507, 3.139, 6.21], [9.418, 0.23, 6.041], [2.064, 8.277, 10.07], [2.141, 4.634, 5.971], [0.182, 6.115, 6.033], [6.398, 3.071, 10.135], [10.441, 2.784, 5.877], [6.279, 2.517, 6.014], [1.749, 6.162, 6.363], [7.219, 9.412, 6.892], [8.988, 1.961, 7.964], [2.444, 9.55, 12.538], [1.088, 5.263, 14.329], [2.459, 2.173, 5.313], [8.832, 9.543, 6.993], [4.828, 1.413, 15.582], [6.555, -0.101, 14.157], [6.222, 6.194, 10.467], [1.527, 7.062, 12.366], [9.32, 8.074, 6.597], [2.61, 7.685, 8.683], [4.846, 8.746, 6.354], [6.202, 2.205, 7.613], [6.778, 5.261, 6.814], [6.828, 6.789, 16.566], [9.443, 6.507, 6.969], [9.922, 1.064, 10.449], [8.595, 10.388, 12.478], [1.699, 2.822, 7.805], [9.465, 6.393, 8.6], [7.808, 2.2, 5.562], [1.589, 8.488, 11.588], [7.506, 8.166, 13.502], [3.26, 8.761, 6.13], [9.833, 7.139, 13.724], [5.09, 1.649, 5.298], [9.194, 1.832, 6.339], [2.814, 1.739, 9.95], [8.022, 9.725, 13.857], [9.324, 9.931, 8.492], [3.061, 1.583, 12.684], [3.969, 6.852, 8.996], [2.619, 8.9, 7.608], [6.53, 4.688, 8.314], [0.549, 0.856, 12.8], [6.574, 1.612, 10.95], [3.077, 2.262, 8.441], [6.088, 8.315, 7.26], [6.265, 6.781, 6.77], [0.899, 6.813, 13.88], [4.008, 3.623, 11.493], [3.602, 1.123, 5.783], [5.044, 1.083, 11.057], [8.343, 5.433, 6.47], [1.749, 6.509, 7.971], [1.526, 7.855, 14.927], [8.074, 6.453, 15.553], [5.746, 3.326, 8.691], [8.934, 0.848, 9.186], [5.19, 7.376, 9.989], [5.972, 8.356, 8.893], [3.092, 10.142, 5.28], [4.138, 3.494, 8.541], [9.029, 9.749, 15.083], [0.618, 7.709, 21.535], [0.667, 9.46, 23.49], [9.777, 9.851, 19.9], [2.033, 9.458, 22.015], [9.955, 2.426, 19.201], [2.145, 8.4, 17.302], [7.281, 2.451, 22.034], [8.69, 9.387, 18.427], [5.87, 0.706, 21.545], [5.989, 0.627, 19.465], [3.98, 9.183, 15.114], [9.873, 4.202, 23.126], [2.42, 3.152, 15.134], [8.725, 9.456, 23.555], [3.035, 4.067, 19.296], [8.017, 3.876, 18.204], [8.393, 4.201, 21.747], [7.291, 6.003, 19.934], [7.281, 5.952, 22.033], [3.468, 9.456, 23.55], [8.727, 5.956, 23.555], [2.032, 2.457, 22.012], [4.567, 0.544, 17.95], [5.688, 7.484, 19.402], [1.97, 0.523, 17.635], [9.896, 0.364, 17.608], [7.284, 9.453, 22.029], [1.917, 9.633, 19.905], [3.846, 6.489, 14.099], [5.911, 2.452, 23.506], [5.866, 4.201, 21.547], [2.031, 5.958, 22.015], [3.147, 7.708, 21.731], [10.078, 8.096, 17.698], [8.396, 7.703, 21.742], [9.871, 7.704, 23.125], [3.098, 1.756, 16.426], [4.604, 5.764, 19.548], [5.867, 7.697, 21.546], [8.726, 2.451, 23.559], [9.873, 0.705, 23.124], [5.912, 5.95, 23.506], [1.104, 6.837, 18.126], [0.616, 4.207, 21.534], [3.293, 9.572, 18.53], [7.325, 0.573, 17.768], [2.072, 2.436, 19.969], [0.668, 2.457, 23.491], [0.99, 4.237, 16.198], [5.286, 3.759, 13.905], [4.614, 4.205, 23.127], [5.911, 9.454, 23.496], [3.505, 7.414, 15.946], [1.722, 5.755, 19.723], [3.15, 0.706, 21.729], [6.933, 2.372, 19.935], [4.615, 7.704, 23.127], [4.523, 8.07, 17.719], [2.243, 3.358, 17.567], [0.637, 0.71, 19.412], [3.146, 4.21, 21.731], [0.667, 5.956, 23.492], [8.818, 2.17, 17.597], [0.621, 0.711, 21.533], [4.616, 0.704, 23.126], [2.318, 5.904, 16.783], [4.681, 3.179, 18.752], [8.398, 0.704, 21.739], [6.246, 4.353, 19.15], [3.469, 2.457, 23.542], [3.469, 5.959, 23.547], [0.586, 9.631, 16.118], [7.896, 6.092, 9.563], [5.056, 8.265, 13.418], [4.725, 9.327, 19.876], [3.242, 4.396, 13.578], [2.035, 0.526, 14.915], [6.272, 4.396, 12.164], [7.156, 9.464, 19.852], [9.996, 2.912, 16.215], [7.79, 5.63, 12.974], [6.174, 5.626, 17.442], [4.687, 8.132, 11.283], [7.008, 2.197, 12.372], [9.674, 4.535, 19.653], [5.756, 9.925, 16.3], [7.174, 8.002, 17.666], [10.463, 5.276, 17.679], [5.754, 7.5, 15.556], [5.876, 1.882, 14.058]]}, "run_times": ["melt and quench of 2 cells with the learned potential PET-MAD, 64 runs (163 atoms): 2,871 to 4,697 s each on 4 vCPUs (AMD EPYC).", "r²SCAN relaxation in VASP, 126 runs (163 atoms): 988 to 4,144 s each on 16 vCPUs (AMD EPYC, Intel Xeon).", "HSE06 single point in VASP, 4 runs (163 atoms): 1,244 to 1,640 s each on 16 vCPUs (AMD EPYC, Intel Xeon)."]}